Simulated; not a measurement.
{"formula": "Hf2Cr3Al", "space_group": "R-3m", "property": "electric field gradients and quadrupole couplings", "method": {"name": "r²SCAN", "program": "dft", "known_error": "In our tests on 74 crystals, none a known magnet or with a U, 83 quadrupole couplings lay typically 10% from the measured ones, but small ones can be far off, and in four salts with nearly degenerate d orbitals Fe's Mössbauer splittings were mostly 1.6 to 3 times too large."}, "notes": ["The gradients are for atoms at rest. Vzz is the tensor's principal value of largest size. A coupling is the size of eQVzz/h, for the isotope's tabulated quadrupole moment Q (Stone, IAEA, INDC(NDS)-0833, 2021).", "Spin–orbit coupling is left out, which can move the gradients at and beside Hf. In our tests it moved some heavy elements' by next to nothing, and Bi's in Bi₂Se₃ by over half.", "The remaining notes are on the crystal's structure and ground state.", "r²SCAN puts the magnetic metals Cr, Fe and Co too low in energy beside many of their compounds, so one that has been made can seem unstable, most of all where that element is among its competing phases.", "A non-collinear magnetic order, of which none was calculated, may be lower.", "r²SCAN can give a metal moments that are too large, or that the real one lacks, and can choose the wrong order.", "r²SCAN's large moments on Cr made several metals' volumes over 5% too large in our tests."], "caution": "Some of these results are doubtful; see the notes after them.", "structure": {"cell": {"a": 5.195, "c": 12.933}, "sites": [["Hf", "6c", 0, 0, 0.3787], ["Cr", "9d", 0.5, 0, 0.5], ["Al", "3a", 0, 0, 0]], "relaxed_in": "r²SCAN", "starting_structure": "a calculated one from the Alexandria database"}, "values": {"sites": {"Hf": {"Vzz_1e21_V_per_m2": -5.53, "asymmetry": 0.7, "isotope": "177Hf", "quadrupole_coupling_size_MHz": 450, "highest_NQR_line_MHz": 91.5}, "Cr": {"Vzz_1e21_V_per_m2": -1.91, "asymmetry": 0.59, "isotope": "53Cr", "quadrupole_coupling_size_MHz": 6.94, "highest_NQR_line_MHz": 3.66}, "Al": {"Vzz_1e21_V_per_m2": -1.23, "asymmetry": 0.42, "Vzz_axis": "along c", "isotope": "27Al", "quadrupole_coupling_size_MHz": 4.38, "highest_NQR_line_MHz": 1.27}}}, "ground_state": {"method": "r²SCAN", "program": "dft", "energy_above_hull_meV_per_atom": 115, "magnetic_order": "antiferromagnetic"}, "notes_on_the_results": {"notes": ["By Löwdin's projections, Al's p orbital along the axis of Vzz holds 0.90 electrons, and the two across it 0.90 each on average. These counts move charge from anions to cations, so they compare only between sites with like neighbours, and to about 0.03 electron. In our tests an imbalance of under 0.2 electron followed the gradient poorly.", "At Hf and Cr, a coarser mesh of k-points may change the gradient by up to a quarter, or by 0.04 × 10²¹ V/m² where it is small.", "The gradients are those of the magnetic state, whose order, uneven filling of the orbitals or slight distortion can give a site a gradient or an asymmetry that the structure's symmetry forbids. Where it makes a site's atoms differ, the largest is given. Vzz runs from −1.91 to +1.85 at Cr. An NQR line leaves out the hyperfine field of that order, which would split it.", "The remaining notes are on the crystal's structure and ground state.", "In its magnetic order, a distortion strains the crystal by up to 1.8% and shifts atoms by up to 0.08 Å, which is averaged out in the structure that is given."]}, "run_times": {"this_property": ["r²SCAN single point with electric field gradients, 2 runs (12 atoms, spin-polarised): 71 s (480 k-points) and 2.6 min (972 k-points) on 16 vCPUs (AMD EPYC).", "r²SCAN single point (12 atoms, 480 k-points, spin-polarised): 92 s on 16 vCPUs (AMD EPYC).", "Together these used 85 vCPU-minutes."]}}